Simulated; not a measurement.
{"formula": "Sr2MgAg", "space_group": "P4/mmm", "property": "orbital make-up of the electronic states", "method": {"name": "r²SCAN, with Löwdin's projections of the states", "program": "our DFT code", "known_error": "In our tests on 61 crystals, our DFT code and VASP agreed within 0.05 eV on a centre and 1 point on a share nine times in ten, but another choice of orbitals often changes a share by 10 to 60% of itself, and typically moves a centre by 0.1 eV, or by 0.3 for an early metal's d and 0.7 for a metal's p."}, "notes": ["Our DFT code projects the states on free atoms' orbitals, made orthogonal by Löwdin's method, and our own script averages over energy, so counts and shares are approximate.", "A shell's centre is the mean energy of the middle 80% of its filled states, over all its element's atoms, and its marks are the means around their 10% and 90% points. Its count includes its share of the bonds, so a formally empty shell has one too.", "Energies are from the Fermi level, and states are counted down to −12 eV. A shell may have gaps between its marks, so its centre is a mean and needn't be a level. Weight in a distant band can pull a mark far out, and the centre too.", "Densities of states are of both spins, and are converged to about 5%, except beside narrow peaks and in dips. Those at the Fermi level are averaged over about 0.1 eV, so beside a steep edge they take in its tail.", "The rest of the states lies in shells that aren't named, such as most elements' outer s, or in no orbital, as between the atoms. Most metals' empty p shells aren't projected on, so their neighbours' counts and shares take in part of that weight.", "The empty d shell of Sr is projected on for the shares, and not for the counts.", "The d shell of Sr is wide enough to take in part of the neighbours' states, so its weight at the Fermi level can be too high."], "values": {"filled_shells": {"Ag 4d": {"electrons_per_atom": 9.9, "centre_eV": -4.79, "lower_mark_eV": -4.9, "upper_mark_eV": -4.6}}, "states_at_the_fermi_level_per_eV_per_atom": 0.85, "mean_states_per_eV_per_atom_in_ranges_from_the_fermi_level": {"−1.5 to 0 eV": 0.49, "−0.3 to 0 eV": 0.94, "0 to 0.3 eV": 0.75, "0 to 1.5 eV": 0.65}, "shares_at_the_fermi_level_percent": {"Sr 4d": 65, "Ag 4d": 1, "the rest": 34}, "states_at_the_fermi_level_per_eV_per_atom_of_its_element": {"Sr 4d": 1.1, "Ag 4d": 0.033}}, "structure": {"cell": {"a": 3.971, "c": 8.391}, "sites": [["Sr", "2g", 0, 0, 0.2723], ["Mg", "1c", 0.5, 0.5, 0], ["Ag", "1d", 0.5, 0.5, 0.5]], "relaxed_in": "r²SCAN", "starting_structure": "a calculated one from the Alexandria database"}, "ground_state": {"method": "r²SCAN", "program": "our DFT code", "energy_above_hull_meV_per_atom": 64, "magnetic_order": "none"}, "notes_on_the_results": {"notes": ["Within 1.5 eV of the Fermi level the density of states, per eV and atom and averaged over about 0.1 eV, is highest (0.96) at −0.15 eV. Within 1.5 eV of the Fermi level it is lowest (0.24) at the lower end of that range."]}, "run_times": {"this_property": ["Our DFT code, r²SCAN single point with density of states, 2 runs (4 atoms, 405 k-points, 2,312-point k-mesh for the density of states): 24 to 69 s each on 4 vCPUs (Intel Xeon).", "Of these, the runs added for the analysis of the shells (methods run: r²SCAN) used 96 vCPU-seconds.", "Of these, the runs added for the analysis of the Fermi level (methods run: r²SCAN) used 4.6 vCPU-minutes.", "A calculation may also rest on runs that weren't added for it."]}}